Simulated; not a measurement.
{"material": "amorphous NbTaO₅ on Si", "family": "amorphous insulators on silicon, germanium and other cubic channels", "design": {"channel": "Si", "host": "Nb", "guest": "Ta", "share": 0.5, "nitrogen": 0}, "what": "one cell of amorphous NbTaO₅", "formula": "Nb14Ta14O70", "method": "Quenched from the melt with the learned potential PET-MAD, which also gave the vibrations, and relaxed with its cell in r²SCAN (our DFT code). The gap with vibrations is from one snapshot, so its difference from the gap at rest is noisy. A gap is at Γ. It passes over one filled level for every 20 anions, and up to as many empty ones that are spread over fewer than ten atoms. The number of empty levels that are passed over is 0 in r²SCAN, 0 in HSE06, and in dielectric-dependent PBE0 0 at rest and 2 in the snapshot. So those four gaps may not all end on the same level. With no empty level passed over in each, and the same filled ones, the gaps would be 3.42, 4.44, 5.41 and 4.72 eV. Our DFT code is version 0.2.0, and VASP is version 6.6.1, in our patched build r10. PET-MAD gives forces in two ways, as the gradient of its energy and by a quicker direct prediction, which needn't agree with it. This cell was quenched with the gradient, and the glasses in the method's own check against measurements with the direct forces. The optical permittivity is from r²SCAN in VASP.", "check_against_measurements": {"summary": "This method failed its check, against internal photoemission from one group on 12 channels and photoemission from seven groups on silicon. Between channels, a change in the insulator's conduction edge over the channel's valence edge was 0.68 eV off (root mean square), where 0.5 was allowed and predicting no change gives 0.70. A change of insulator was 0.69 eV off for electrons, against 0.64, and 0.87 for holes, against 0.92. Without silica, both were about twice as far off as predicting no change. Against internal photoemission, the conduction edges of insulators other than silica lay 0.5 eV too low on silicon, on average, and 0.5 eV too high on germanium. Barriers for holes were 0.7 eV too high on average, and Al₂O₃'s and HfO₂'s on silicon 0.9 to 2.3 eV too high. Nine of the alloy channels weren't compared, SiGe among them. The channel's gap, which the barrier for electrons subtracts, is unchecked, as are the density, the permittivity and the bonds.", "properties": {}}, "caveats": ["By our own rule, a cell is partly crystallised if its cations' strongest Bragg peak is over half a perfect crystal's. Glassy ones have 0.15 to 0.4 of it, and some lie between.", "The hybrid's gaps of these glasses can miss those of real films by about 2 eV either way. Silica's is 9.9 eV against a measured 8.9 (Afanas'ev and Stesmans, 2000)."], "quench_ps": 13.8, "partly_crystallised": false, "density_g_cm3": 4.843, "optical_permittivity_zz": 3.67, "gap_ev": {"r2scan": 3.42, "hse06": 4.44, "dielectric_dependent_pbe0": 5.406, "dielectric_dependent_pbe0_with_vibrations": 5.041}, "cations": {"Nb": {"anions_around": 5.357, "median_bond_angstrom": 1.946}, "Ta": {"anions_around": 5.286, "median_bond_angstrom": 1.943}}, "largest_force_left_ev_angstrom": 0.055, "structure_from_learned_potential": {"lattice_angstrom": [[11.883, 0.0, 0.0], [0.0, 11.883, 0.0], [0.0, 0.0, 11.883]], "sites_fractional": [["O", 0.1192, 0.2539, 0.8362], ["O", 0.1724, 0.6347, 0.186], ["O", 0.6221, 0.7706, 0.2534], ["O", 0.4296, 0.8193, 0.3992], ["Nb", 0.1788, 0.8769, 0.9821], ["O", 0.7214, 0.3795, 0.4239], ["O", 0.2617, 0.9068, 0.8063], ["Nb", 0.1384, 0.3147, 0.4308], ["Ta", 0.4329, 0.6801, 0.9682], ["O", 0.8051, 0.383, 0.6137], ["O", 0.3459, 0.5274, 0.5181], ["Nb", 0.1347, 0.7777, 0.2617], ["O", 0.7067, 0.8814, 0.0437], ["O", 0.9658, 0.7893, 0.5212], ["O", 0.1142, 0.3338, 0.5883], ["Nb", 0.3486, 0.5487, 0.6737], ["O", 0.9869, 0.4289, 0.7622], ["O", 0.8772, 0.8946, 0.7224], ["Nb", 0.0162, 0.1441, 0.8795], ["O", 0.6969, 0.1806, 0.0569], ["O", 0.5541, 0.5953, 0.9148], ["O", 0.26, 0.1134, 0.2114], ["Ta", 0.3729, 0.1028, 0.0927], ["O", 0.7425, 0.5379, 0.7664], ["Ta", 0.3692, 0.6747, 0.4422], ["Ta", 0.3417, 0.3889, 0.9872], ["O", 0.1242, 0.1717, 0.3757], ["O", 0.9907, 0.7317, 0.3111], ["Nb", 0.7854, 0.2921, 0.0383], ["O", 0.6118, 0.9873, 0.2603], ["O", 0.5352, 0.8273, 0.6713], ["O", 0.0713, 0.9355, 0.3557], ["O", 0.3763, 0.9505, 0.6428], ["Nb", 0.5411, 0.9811, 0.6197], ["Ta", 0.3915, 0.8109, 0.7455], ["Ta", 0.8819, 0.6857, 0.4239], ["O", 0.1882, 0.4351, 0.3347], ["O", 0.7113, 0.3956, 0.9449], ["Ta", 0.669, 0.2984, 0.5617], ["O", 0.297, 0.272, 0.471], ["O", 0.1854, 0.5364, 0.7054], ["O", 0.9223, 0.0275, 0.5452], ["Ta", 0.3857, 0.2605, 0.5977], ["Nb", 0.2695, 0.5151, 0.2186], ["Ta", 0.0375, 0.9312, 0.5082], ["O", 0.2769, 0.9932, 0.0249], ["O", 0.8182, 0.3514, 0.1913], ["O", 0.6705, 0.9993, 0.7137], ["O", 0.4977, 0.1371, 0.62], ["O", 0.3561, 0.2236, 0.9956], ["O", 0.8425, 0.5654, 0.3136], ["O", 0.89, 0.5725, 0.5324], ["O", 0.2215, 0.7148, 0.3909], ["O", 0.5125, 0.3421, 0.5458], ["O", 0.6315, 0.338, 0.7213], ["Ta", 0.22, 0.0139, 0.6853], ["Nb", 0.8684, 0.5077, 0.6844], ["O", 0.4932, 0.0041, 0.0654], ["O", 0.2885, 0.1535, 0.6856], ["Ta", 0.9976, 0.7983, 0.7393], ["O", 0.0579, 0.8167, 0.879], ["O", 0.9479, 0.6534, 0.7302], ["O", 0.2535, 0.8972, 0.2741], ["O", 0.9244, 0.238, 0.9785], ["O", 0.3497, 0.7131, 0.6059], ["O", 0.3222, 0.373, 0.6916], ["O", 0.592, 0.9533, 0.4758], ["O", 0.0688, 0.0343, 0.9656], ["O", 0.7504, 0.1648, 0.592], ["O", 0.4802, 0.3879, 0.9112], ["O", 0.3812, 0.0581, 0.3989], ["O", 0.3518, 0.6601, 0.8062], ["O", 0.2306, 0.4231, 0.8888], ["O", 0.1853, 0.0127, 0.521], ["O", 0.2835, 0.3763, 0.1399], ["O", 0.4886, 0.758, 0.0897], ["Nb", 0.5906, 0.7895, 0.3994], ["Ta", 0.5879, 0.8848, 0.1265], ["O", 0.1029, 0.843, 0.1189], ["O", 0.5418, 0.6522, 0.4517], ["O", 0.2729, 0.7582, 0.9886], ["O", 0.6152, 0.1929, 0.4219], ["Nb", 0.1399, 0.3896, 0.7426], ["O", 0.9774, 0.359, 0.3913], ["Ta", 0.8421, 0.4112, 0.3335], ["Nb", 0.8164, 0.0459, 0.6774], ["O", 0.7529, 0.7669, 0.4437], ["Nb", 0.5319, 0.0954, 0.3401], ["O", 0.3624, 0.5464, 0.0492], ["O", 0.496, 0.516, 0.714], ["O", 0.4668, 0.8207, 0.8806], ["O", 0.8708, 0.123, 0.7964], ["Nb", 0.6039, 0.4549, 0.8282], ["O", 0.4716, 0.1676, 0.2159], ["O", 0.081, 0.0583, 0.7427], ["O", 0.3832, 0.577, 0.3004], ["Ta", 0.2328, 0.0356, 0.3446], ["O", 0.1149, 0.8613, 0.644]]}, "structure_after_r2scan": {"lattice_angstrom": [[11.804, 0.372, 0.349], [0.372, 12.008, 0.259], [0.349, 0.259, 12.009]], "sites_fractional": [["O", 0.1132, 0.2484, 0.8308], ["O", 0.19, 0.6489, 0.1945], ["O", 0.6291, 0.7382, 0.2248], ["O", 0.4329, 0.8119, 0.3772], ["Nb", 0.1592, 0.8848, 0.99], ["O", 0.7322, 0.3816, 0.4369], ["O", 0.2547, 0.9091, 0.7958], ["Nb", 0.1498, 0.3271, 0.4377], ["Ta", 0.4102, 0.6826, 0.9664], ["O", 0.8264, 0.397, 0.6266], ["O", 0.3614, 0.5247, 0.5221], ["Nb", 0.1505, 0.7851, 0.2759], ["O", 0.6969, 0.8542, 0.0115], ["O", 0.9492, 0.8025, 0.5237], ["O", 0.1249, 0.3483, 0.5918], ["Nb", 0.3545, 0.5481, 0.6769], ["O", 0.9946, 0.4382, 0.7692], ["O", 0.8777, 0.9061, 0.7388], ["Nb", 0.0026, 0.1466, 0.8685], ["O", 0.7044, 0.1955, 0.0992], ["O", 0.5436, 0.5961, 0.9142], ["O", 0.2437, 0.1105, 0.2031], ["Ta", 0.3601, 0.0898, 0.0833], ["O", 0.7409, 0.543, 0.7778], ["Ta", 0.3879, 0.6664, 0.4391], ["Ta", 0.3358, 0.3806, 0.9955], ["O", 0.1404, 0.1845, 0.3895], ["O", 0.0034, 0.7371, 0.3232], ["Nb", 0.789, 0.3018, 0.0604], ["O", 0.6016, 0.9421, 0.2444], ["O", 0.5389, 0.823, 0.6692], ["O", 0.0735, 0.9386, 0.365], ["O", 0.3748, 0.9445, 0.6265], ["Nb", 0.5408, 0.9701, 0.6017], ["Ta", 0.3873, 0.8082, 0.7372], ["Ta", 0.8853, 0.6948, 0.4272], ["O", 0.1954, 0.4488, 0.3402], ["O", 0.7051, 0.4032, 0.9671], ["Ta", 0.6903, 0.3237, 0.5924], ["O", 0.315, 0.2863, 0.4667], ["O", 0.1916, 0.5377, 0.7157], ["O", 0.9174, 0.0382, 0.5489], ["Ta", 0.3947, 0.2602, 0.5924], ["Nb", 0.2836, 0.5202, 0.2194], ["Ta", 0.0315, 0.9298, 0.5174], ["O", 0.2628, 0.9933, 0.0147], ["O", 0.8347, 0.3663, 0.1981], ["O", 0.6697, 0.9958, 0.6895], ["O", 0.4917, 0.1227, 0.6029], ["O", 0.3479, 0.2181, 0.9912], ["O", 0.8538, 0.5724, 0.3298], ["O", 0.8905, 0.5923, 0.5488], ["O", 0.2324, 0.7167, 0.3974], ["O", 0.5307, 0.3334, 0.5611], ["O", 0.6478, 0.3448, 0.7453], ["Ta", 0.2182, 0.0193, 0.6757], ["Nb", 0.875, 0.522, 0.697], ["O", 0.4819, 0.9827, 0.0527], ["O", 0.284, 0.1537, 0.6736], ["Ta", 0.996, 0.8001, 0.7573], ["O", 0.0504, 0.8151, 0.8939], ["O", 0.946, 0.6607, 0.7464], ["O", 0.2596, 0.9, 0.2712], ["O", 0.9161, 0.2394, 0.9757], ["O", 0.364, 0.7084, 0.601], ["O", 0.3268, 0.3673, 0.6944], ["O", 0.5816, 0.9441, 0.4547], ["O", 0.0511, 0.0311, 0.9555], ["O", 0.7457, 0.1792, 0.5931], ["O", 0.4808, 0.386, 0.9269], ["O", 0.3697, 0.0593, 0.3906], ["O", 0.3444, 0.6619, 0.8033], ["O", 0.2235, 0.4116, 0.8976], ["O", 0.1808, 0.0052, 0.5208], ["O", 0.2927, 0.3745, 0.1517], ["O", 0.471, 0.7457, 0.0842], ["Nb", 0.5955, 0.7878, 0.3632], ["Ta", 0.5807, 0.8587, 0.1052], ["O", 0.0993, 0.856, 0.1318], ["O", 0.5547, 0.651, 0.4379], ["O", 0.257, 0.7594, 0.988], ["O", 0.608, 0.1695, 0.368], ["Nb", 0.1504, 0.3893, 0.7495], ["O", 0.9874, 0.3659, 0.3972], ["Ta", 0.8517, 0.4185, 0.3404], ["Nb", 0.8125, 0.051, 0.6812], ["O", 0.7501, 0.7772, 0.4219], ["Nb", 0.5261, 0.0721, 0.3179], ["O", 0.3496, 0.5442, 0.0473], ["O", 0.4958, 0.5091, 0.7251], ["O", 0.4517, 0.8161, 0.8731], ["O", 0.8546, 0.1316, 0.7962], ["Nb", 0.6062, 0.4616, 0.8511], ["O", 0.4604, 0.1409, 0.1927], ["O", 0.0712, 0.0645, 0.7315], ["O", 0.3944, 0.5719, 0.2996], ["Ta", 0.2265, 0.0387, 0.3443], ["O", 0.1074, 0.8524, 0.6483]]}, "run_times": ["r²SCAN and HSE06 on the channel's crystal in our DFT code (8 atoms): 26 s on 16 vCPUs (Intel Xeon).", "melt and quench of the insulator on the channel with PET-MAD, 10 runs (216 atoms): 1,036 to 6,922 s each on 16 vCPUs (AMD EPYC).", "r²SCAN relaxation of the stack in our DFT code, 10 runs (216 atoms): 163 to 424 s each on 16 vCPUs (AMD EPYC, Intel Xeon).", "melt, quench and vibrations of the glass with PET-MAD, on its energy's gradient, 6 runs (98 atoms): 2,170 to 2,388 s each on 4 vCPUs (Intel Xeon).", "r²SCAN relaxation of the glass in our DFT code, 6 runs (98 atoms): 150 to 991 s each on 16 vCPUs (AMD EPYC, Intel Xeon).", "levels of the glass in our DFT code, once with HSE06 and twice with dielectric-dependent PBE0, 6 runs (98 atoms): 234 to 386 s each on 16 vCPUs (AMD EPYC)."]}